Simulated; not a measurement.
{"formula": "Rb2PbO3", "space_group": "Cmc2_1", "property": "dielectric response", "method": {"name": "r²SCAN perturbation theory, at 0 K", "program": "dft", "known_error": "In our tests of r²SCAN on salts of Pb or Bi, without spin–orbit coupling, the static permittivity was typically 17% from the measured one and up to 68% (12 crystals), and no electronic permittivity under 10 was compared with a measurement."}, "notes": ["r²SCAN can greatly overstate the polar distortion of a salt of Pb or Bi, and the frequencies and the static permittivity may then be well off.", "The indices and the reflectance, at normal incidence, hold well below the gap and above the vibrations, and the polarisability is by Clausius and Mossotti's relation. A single permittivity is a mean over directions, and the single index and the reflectance follow from the mean electronic permittivity. The principal indices are listed lowest first, and the birefringence is their spread.", "Tensors have x along a and y in the plane of a and b, and a Born tensor is that of the atom at its site's listed position, with a row for each direction of the field. An element's sites are numbered in the structure's order.", "The listed frequencies are harmonic, at Γ and transverse, with each degenerate set given once. Stability away from Γ wasn't calculated.", "The static permittivity is for a cell that keeps its shape, so it leaves out any part from a piezoelectric strain.", "The remaining notes are on the crystal's structure and ground state.", "The gap in r²SCAN is typically 20 to 30% too narrow, by our tests."], "values": {"static_permittivity": 9.51, "electronic_permittivity": 3.45, "ionic_permittivity": 6.06, "refractive_index": 1.86, "principal_refractive_indices": [1.759, 1.815, 1.989], "birefringence": 0.231, "reflectance_below_the_gap": 0.09, "electronic_polarisability_Å3_per_formula_unit": 13.1, "static_permittivity_tensor": [[7.44, 0, 0], [0, 7.85, 0], [0, 0, 13.2]], "electronic_permittivity_tensor": [[3.09, 0, 0], [0, 3.29, 0], [0, 0, 3.96]], "born_charges_e": [{"site": "Rb", "mean": 1.24, "tensor": [[1.31, -0.16, -0.01], [-0.03, 1.28, 0.08], [-0.07, -0.02, 1.13]]}, {"site": "Pb", "mean": 3.27, "tensor": [[2.26, 0, 0], [0, 2.9, 0.08], [0, -0.28, 4.64]]}, {"site": "O1", "mean": -1.82, "tensor": [[-1.41, 0, 0], [0, -2.41, -0.13], [0, 0.06, -1.63]]}, {"site": "O2", "mean": -1.96, "tensor": [[-1.74, -0.1, -0.03], [-0.1, -1.52, 0.33], [-0.04, 0.51, -2.63]]}], "infrared_active_frequencies_cm-1": [64, 67, 76, 82, 87, 94, 104, 108, 110, 114, 119, 125, 161, 196, 204, 210, 260, 296, 367, 415, 466, 489, 501, 576, 595], "permittivity_that_each_adds": [0.06, 0.47, 0.17, 0.01, 0.43, 0.03, 0.53, 0.09, 0.33, 0.54, 0.19, 0.0, 0.05, 0.35, 1.03, 0.1, 0.36, 0.0, 0.78, 0.31, 0.01, 0.0, 0.1, 0.11, 0.0], "other_optical_frequencies_cm-1": [65, 71, 89, 98, 136, 219, 361, 454], "highest_polar_longitudinal_frequency_cm-1": 615}, "structure": {"cell": {"a": 10.932, "b": 7.411, "c": 6.048}, "sites": [["Rb", "8b", 0.1621, 0.1428, 0], ["Pb", "4a", 0, 0.4068, 0.4739], ["O", "4a", 0, 0.139, 0.4011], ["O", "8b", 0.1295, 0.5216, 0.2341]], "relaxed_in": "r²SCAN", "starting_structure": "a measured one from the Crystallography Open Database"}, "ground_state": {"method": "r²SCAN", "program": "dft", "energy_above_hull_meV_per_atom": 0, "magnetic_order": "none"}, "notes_on_the_results": {"notes": ["Of the 6.06 that the ions add to the mean permittivity, 1.03 comes from the vibration at 204 cm⁻¹ (kinetic energy 92% O), 0.78 from that at 367 cm⁻¹ (93% O) and 0.54 from that at 114 cm⁻¹ (66% O and 26% Rb). The lowest vibration that adds 0.1 or more is at 67 cm⁻¹ (63% Rb and 31% Pb), and adds 0.47. The polar vibrations' mean frequency, weighted by what each adds and taken over inverse squares, is 124 cm⁻¹.", "The lowest optical vibration's kinetic energy is 98% Rb, and the highest one's 95% O."]}, "run_times": {"this_property": ["r²SCAN DFPT Γ-point phonons, permittivity and Born charges with their ground state (12 atoms, 72 k-points, further k-points of its own for the field's response): 45 s on 16 vCPUs (AMD EPYC)."]}}